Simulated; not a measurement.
{"formula": "CaWB3", "space_group": "P2_1/m", "property": "optical response and colour of a metal", "method": {"name": "r²SCAN", "program": "dft", "known_error": "In our tests on 21 metals, its reflectance near 633 nm missed the measured one by 4 percentage points in the median, but by 19 to 28 in copper, TiN and AuAl₂, and in an earlier test by 38 in VN."}, "notes": ["The spectrum is that of independent particles, without local fields or spin–orbit coupling. The free electrons' damping isn't calculated, but taken as 0.1 eV. The transitions between bands are smeared by 0.1 eV, and their lifetimes, which would smooth peaks and dips, are left out.", "A reflectance is a flat surface's at normal incidence, and the colour is that of its mirror reflection in daylight. They and ε are means over polarisations. The film is free-standing and has that mean ε, and the sunlight is AM1.5G. The sphere is far smaller than the wavelength, and a value for a range is a mean over photon energy.", "The lowest plasmon is taken as the first energy at which ε₁ rises through zero with an ε₂ under 2, or under 5 if that zero is sharp. The strongest peak of energy loss can lie far higher. Over 8 eV ε₁ often grazes zero, so the plasmon can be many eV wide, and another zero could have counted. Its energy hasn't been tested against measurement."], "structure": {"cell": {"a": 5.491, "b": 3.09, "c": 6.927, "beta": 103.09}, "sites": [["Ca", "2e", 0.1682, 0.25, 0.2053], ["W", "2e", 0.3158, 0.25, 0.716], ["B", "2e", 0.5691, 0.25, 0.0331], ["B", "2e", 0.5887, 0.25, 0.5097], ["B", "2e", 0.9171, 0.25, 0.5099]], "relaxed_in": "r²SCAN", "starting_structure": "a guess, made by putting other elements into another crystal's structure, and relaxing or resizing it with learned potentials"}, "values": {"unscreened_plasma_energy_of_free_electrons_eV": 3.52, "least_unscreened_plasma_energy_over_polarisations_eV": 2.89, "polarisation_of_plasmon_and_onset": "in the direction in which the crystal conducts best", "lowest_plasmon_eV": 19.69, "interband_onset_eV": null, "reflectance_percent": {"450 nm": 48, "550 nm": 48, "633 nm": 50, "650 nm": 50}, "permittivity_at_633_nm": {"ε1": 2.7, "ε2": 19}, "interband_ε2": {"0.5 eV": 38, "0.75 eV": 39, "1 eV": 27, "1.25 eV": 18, "1.5 eV": 19, "2 eV": 18, "3 eV": 11, "5 eV": 7.8}, "colour_CIELAB": {"L*": 75, "a*": 1, "b*": 1, "C*": 1}, "sunlight_absorbed_by_an_opaque_piece_percent": 48, "daylight_through_a_10_nm_film_percent": 26, "width_of_hyperbolic_range_eV": 0.0, "absorption_of_a_small_sphere_in_water_um2_per_um3": {"400 to 700 nm": 17, "700 to 1350 nm": 6.5}, "mean_interband_ε2_from_800_to_2500_nm": 28}, "ground_state": {"method": "r²SCAN", "program": "dft", "energy_above_hull_meV_per_atom": 0, "magnetic_order": "none"}, "notes_on_the_results": {"notes": ["The free electrons' plasma energy is 3.52 eV (4.1 along b, 3.5 at 3° from a and 2.9 nearly perpendicular to the ab plane). The plasmon is given for light polarised in the direction in which the crystal conducts best. That polarisation's ε₁ first rises through zero at 1.14 eV, but with an ε₂ of 17 that is too damped to count as a plasmon. The lowest zero that is sharp, or has little loss, is the plasmon at 19.69 eV.", "For light polarised in the direction in which the crystal conducts best, the ε₂ of the transitions between bands is already over 1 at 0.3 eV, the lowest energy that is looked at, so no onset is given. A clear window, in which it stays under 1 just above the plasmon, is looked for only where the plasmon lies under 5 eV.", "At 633 nm, depending on the polarisation, the reflectance runs from 47 to 53%, a contrast of 5 points by the unrounded values.", "The absorption of a small sphere of it in water has no strong, clear peak between 0.5 and 5 eV, but rises to 49 μm² per μm³ by 5 eV. The sphere's plasmon needs ε₁ near −3.5 and a small ε₂.", "From 2.43 eV to 3.82 eV, ε₁ is negative for one polarisation and positive for another, and that is the widest of several such stretches. But to count as hyperbolic it has to be larger in size than ε₂ in both, and no such range is 0.05 eV wide. Within that stretch it comes nearest at 3.29 eV, where ε is −2.3 + 10i at 49° from a and 2.0 + 8.7i at 36° from c."]}, "run_times": {"this_property": ["r²SCAN single point with independent-particle optics (10 atoms, 504 k-points, 58 empty bands): 32 min on 4 vCPUs (AMD EPYC)."]}}